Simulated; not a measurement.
{"formula": "MgPd5Zn4", "space_group": "P4/mmm", "property": "electric field gradients and quadrupole couplings", "method": {"name": "r²SCAN", "program": "our DFT code", "known_error": "In our tests on 74 crystals, 83 quadrupole couplings of various elements lay typically 10% from the measured ones, and within 25% four times in five, though small ones can be far off."}, "notes": ["The gradients are for atoms at rest. Vzz is the tensor's principal value of largest size. A coupling is the size of eQVzz/h, for the isotope's tabulated quadrupole moment Q (Stone, IAEA, INDC(NDS)-0833, 2021). A site's number counts its element's sites in the structure's order."], "caution": "Some of these results are doubtful; see the notes after them.", "values": {"sites": {"Mg": {"Vzz_1e21_V_per_m2": -0.66, "asymmetry": 0.0, "isotope": "25Mg", "quadrupole_coupling_size_MHz": 3.16, "highest_NQR_line_MHz": 0.948}, "Pd1": {"Vzz_1e21_V_per_m2": 2.92, "asymmetry": 0.0, "isotope": "105Pd", "quadrupole_coupling_size_MHz": 46.6, "highest_NQR_line_MHz": 14.0}, "Pd2": {"Vzz_1e21_V_per_m2": 5.59, "asymmetry": 0.0, "isotope": "105Pd", "quadrupole_coupling_size_MHz": 89.1, "highest_NQR_line_MHz": 26.7}, "Pd3": {"Vzz_1e21_V_per_m2": 2.89, "asymmetry": 0.0, "isotope": "105Pd", "quadrupole_coupling_size_MHz": 46.1, "highest_NQR_line_MHz": 13.8}, "Zn1": {"Vzz_1e21_V_per_m2": -1.94, "asymmetry": 0.0, "Vzz_axis": "along c", "isotope": "67Zn", "quadrupole_coupling_size_MHz": 5.74, "highest_NQR_line_MHz": 1.72}, "Zn2": {"Vzz_1e21_V_per_m2": -1.5, "asymmetry": 0.0, "Vzz_axis": "along c", "isotope": "67Zn", "quadrupole_coupling_size_MHz": 4.42, "highest_NQR_line_MHz": 1.32}}}, "structure": {"cell": {"a": 2.923, "c": 16.694}, "sites": [["Mg", "1a", 0, 0, 0], ["Pd", "1d", 0.5, 0.5, 0.5], ["Pd", "2h", 0.5, 0.5, 0.1091], ["Pd", "2h", 0.5, 0.5, 0.304], ["Zn", "2g", 0, 0, 0.2054], ["Zn", "2g", 0, 0, 0.402]], "relaxed_in": "r²SCAN", "starting_structure": "a calculated one from the Alexandria database"}, "ground_state": {"method": "r²SCAN", "program": "our DFT code", "energy_above_hull_meV_per_atom": 7, "magnetic_order": "none"}, "notes_on_the_results": {"notes": ["The gradient at Pd1, Pd2 and Pd3 is what is left of large parts that cancel. In our repeats of gradients over 0.3 × 10²¹ V/m² that passed our other checks, our DFT code's and VASP's sizes differed by over a quarter at 3 of 36 sites of Pd and 12 of 55 of Pt.", "At Mg, Pd1, Pd2 and Pd3, a coarser mesh of k-points may change the gradient by up to a quarter, or by 0.04 × 10²¹ V/m² where it is small.", "The remaining notes are on the crystal's structure and ground state.", "The crystal's relaxation moved far from the starting structure."]}, "run_times": {"this_property": ["Our DFT code, r²SCAN single point with electric field gradients (10 atoms, 2,904 k-points): 19 s on 16 vCPUs (AMD EPYC).", "Our DFT code, r²SCAN single point with electric field gradients (10 atoms, 1,350 k-points): 43 s on 4 vCPUs (AMD EPYC).", "Together these used 7.9 vCPU-minutes."]}}